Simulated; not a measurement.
{"formula": "FePt6Cu5", "space_group": "Immm", "property": "electric field gradients and quadrupole couplings", "method": {"name": "r²SCAN", "program": "dft", "known_error": "These runs use the DFT code's usual PAW data, as the ground state did."}, "notes": ["The gradients are for atoms at rest. Vzz is the tensor's principal value of largest size. A coupling is the size of eQVzz/h, for the isotope's tabulated quadrupole moment Q (Stone, IAEA, INDC(NDS)-0833, 2021). A site's number counts its element's sites in the structure's order.", "Spin–orbit coupling is left out, which can move the gradients at and beside Pt. In our tests it moved some heavy elements' by next to nothing, and Bi's in Bi₂Se₃ by over half.", "The gradients are those of the magnetic state, whose order, uneven filling of the orbitals or slight distortion can give a site a gradient or an asymmetry that the structure's symmetry forbids. Where it makes a site's atoms differ, the largest is given. An NQR line leaves out the hyperfine field of that order, which would split it.", "The remaining notes are on the crystal's structure and ground state.", "r²SCAN puts the magnetic metals Cr, Fe and Co too low in energy beside many of their compounds, so one that has been made can seem unstable, most of all where that element is among its competing phases.", "r²SCAN can give a metal moments that are too large, or that the real one lacks, and can choose the wrong order."], "caution": "Some of these results are doubtful; see the notes after them.", "values": {"sites": {"Fe": {"Vzz_1e21_V_per_m2": -2.32, "asymmetry": 0.14}, "Pt1": {"Vzz_1e21_V_per_m2": 10.2, "asymmetry": 0.4, "Vzz_axis": "along b"}, "Pt2": {"Vzz_1e21_V_per_m2": 7.85, "asymmetry": 0.23, "Vzz_axis": "at 39° to its shortest bond (to Fe)"}, "Cu1": {"Vzz_1e21_V_per_m2": 0.98, "asymmetry": 0.03, "isotope": "63Cu", "quadrupole_coupling_size_MHz": 5.21, "highest_NQR_line_MHz": 2.61}, "Cu2": {"Vzz_1e21_V_per_m2": -0.51, "asymmetry": 0.36, "isotope": "63Cu", "quadrupole_coupling_size_MHz": 2.73, "highest_NQR_line_MHz": 1.39}, "Cu3": {"Vzz_1e21_V_per_m2": -1.49, "asymmetry": 0.41, "isotope": "63Cu", "quadrupole_coupling_size_MHz": 7.92, "highest_NQR_line_MHz": 4.07}}}, "structure": {"cell": {"a": 3.906, "b": 7.112, "c": 11.709}, "sites": [["Fe", "2a", 0, 0, 0], ["Pt", "4h", 0, 0.2537, 0.5], ["Pt", "8l", 0, 0.248, 0.1664], ["Cu", "2d", 0.5, 0, 0.5], ["Cu", "4i", 0, 0, 0.3342], ["Cu", "4j", 0.5, 0, 0.1688]], "relaxed_in": "r²SCAN", "starting_structure": "a calculated one from the Alexandria database"}, "ground_state": {"method": "r²SCAN", "program": "dft", "energy_above_hull_meV_per_atom": 9, "magnetic_order": "ferromagnetic"}, "notes_on_the_results": {"notes": ["By Löwdin's projections in the DFT code, Pt1's d orbitals hold 9.14 electrons, and dxy + dx²−y² − (dxz + dyz)/2 − dz² is −0.10, with z along the axis of Vzz; Pt2's d orbitals hold 9.15 electrons, and dxy + dx²−y² − (dxz + dyz)/2 − dz² is −0.10, with z along the axis of Vzz. These counts move charge from anions to cations, so they compare only between sites with like neighbours, and to about 0.03 electron. A positive imbalance makes Vzz more positive, but uneven p orbitals, which aren't counted, often outweigh it.", "The gradient at Pt1 and Pt2 is what is left of large parts that cancel.", "At Fe, Cu1, Cu2 and Cu3, a coarser mesh of k-points may change the gradient by up to a quarter, or by 0.04 × 10²¹ V/m² where it is small.", "We haven't compared a gradient at Pt1 and Pt2 with measurement, so the known error doesn't cover it."]}, "run_times": {"this_property": ["r²SCAN single point with electric field gradients (12 atoms, 1,152 k-points, spin-polarised): 2.8 min on 16 vCPUs (Intel Xeon).", "r²SCAN single point with electric field gradients on a coarser k-mesh as a check (12 atoms, 540 k-points, spin-polarised): 42 s on 16 vCPUs (Intel Xeon).", "r²SCAN single point (12 atoms, 640 k-points, spin-polarised): 91 s on 16 vCPUs (Intel Xeon).", "Together these used 80 vCPU-minutes."]}}